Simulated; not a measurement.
{"formula": "MgCN2", "space_group": "Pnma", "property": "band gap under pressure", "method": {"name": "r²SCAN, from cells of slightly less and more volume with the shape and atoms relaxed, at 0 K", "program": "dft", "known_error": "In our tests of r²SCAN on nine mostly stiff crystals without moments, the gap's dE/d ln V was on average 1.0 eV from the measured one and its dE/dP 7 meV per GPa, though a soft crystal's error per GPa can be many times that."}, "notes": ["The remaining notes are on the crystal's structure and ground state.", "The gap in r²SCAN is typically 20 to 30% too narrow, by our tests."], "caution": "Some of these results are doubtful; see the notes after them.", "values": {"gap_slope_with_pressure_meV_per_GPa": 2.8, "gap_slope_with_log_volume_eV": -0.25, "least_direct_gap_slope_with_log_volume_eV": -0.16, "hydrostatic_bulk_modulus_GPa": 89.3}, "structure": {"cell": {"a": 10.818, "b": 3.261, "c": 4.791}, "sites": [["Mg", "4c", 0.1282, 0.25, 0.0737], ["C", "4c", 0.3789, 0.25, 0.0761], ["N", "4c", 0.3166, 0.25, 0.8619], ["N", "4c", 0.4349, 0.25, 0.2973]], "relaxed_in": "r²SCAN", "starting_structure": "a guess, made by putting other elements into another crystal's structure, and relaxing or resizing it with learned potentials"}, "ground_state": {"method": "r²SCAN", "program": "dft", "energy_above_hull_meV_per_atom": 30, "band_gap_eV": 4.91, "magnetic_order": "none"}, "notes_on_the_results": {"notes": ["With 2% less and more volume (steps of 0.02 in ln V), and the shape and atoms relaxed, the pressure changes by +1.86 and −1.71 GPa, which is a bulk modulus of 89.3 GPa. Each 1% of volume changes a by 0.32%, b by 0.38% and c by 0.30%.", "The r²SCAN gap changes by +7 meV when squeezed and by −3 meV when stretched, so dE/d ln V is −0.25 eV and dE/dP is 2.8 meV per GPa. The two sides differ, so that slope is rough.", "The least direct gap changes by +5 meV when squeezed and by −1 meV when stretched, so its dE/d ln V is −0.16 eV and its dE/dP is 1.8 meV per GPa. The two sides differ, so that slope is rough.", "A slope of under 1 eV in the volume is within the method's error, so even its sign is unsure.", "The remaining notes are on the crystal's structure and ground state.", "The crystal lies 30 meV per atom above another structure of this formula, one from the Materials Project in space group R-3m."]}, "run_times": {"this_property": ["r²SCAN relaxation in a fixed cell, 6 runs (16 atoms, 240 k-points): from 8 s (2 steps) to 15 s (5 steps) on 16 vCPUs (AMD EPYC), summing to 66 s.", "r²SCAN single point with band energies, 3 runs (16 atoms, 64 k-points): from 22 s (bands at 46 k-points) to 22 s (bands at 47 k-points) on 4 vCPUs (AMD EPYC), summing to 66 s.", "Together these used 22 vCPU-minutes."]}}